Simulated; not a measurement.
{"formula": "BaMgTe2", "space_group": "Pnma", "property": "phonon spectrum", "method": {"name": "harmonic phonons by finite displacements in r²SCAN+rVV10", "program": "The DFT code for the forces and phonopy 4.13 for the interpolation, with our own scripts for the force constants and sums", "known_error": "In our tests of r²SCAN on insulators without moments, the highest optical frequency at Γ, without any longitudinal shift, was typically 1.3% from the measured one (91 crystals) and the entropy at 298 K 1.2% (62), with nine in ten within about 6 and 4%, but one soft polar mode was 30% too low."}, "notes": ["The force constants are from frozen waves at 8 distinct wavevectors, on a superlattice that is at least 9 Å across.", "The LO–TO splitting is from Born charges and ε∞ found by perturbation theory with r²SCAN.", "The optical frequencies at Γ are without the shift of the longitudinal modes.", "On a superlattice under 10 Å across the displacements may be off by 5% or more, since it has few of the long waves on which they rest.", "The sums over the modes are given whether or not the crystal survives to each temperature, and leave out anharmonicity and thermal expansion.", "An instability between the calculated wavevectors could be missed, as could a weak one to a uniform strain.", "The Debye temperature is that of a Debye spectrum with the same mean frequency, and can lie far from the usual one, which rests on the sound waves.", "The dispersion's lines are in the reciprocal axes of the conventional cell, and run from Γ up to the wave that doubles the primitive cell. A point with * is interpolated, which is least sure for the lowest branches, and can make a real mode imaginary. At ζ = 0 the longitudinal modes have their shift for that direction. On a superlattice under 10 Å across, a low mode with * can be off by half or more, as one was in our test of HfVGe.", "Wavevectors q are in the reciprocal axes of the conventional cell.", "The values leave out spin–orbit coupling.", "The remaining notes are on the crystal's structure and ground state.", "The gap in r²SCAN+rVV10 is typically 20 to 30% too narrow, by our tests.", "With spin–orbit coupling a gap in r²SCAN+rVV10 is usually too narrow, so it needn't be nearer the real one than the gap without."], "values": {"has_imaginary_modes": false, "highest_frequency_cm-1": 290, "optical_frequencies_at_gamma_cm-1": [33, 36, 44, 47, 49, 50, 52, 57, 58, 60, 62, 68, 69, 73, 73, 75, 75, 76, 77, 77, 82, 84, 87, 95, 97, 98, 106, 106, 107, 108, 109, 118, 118, 128, 129, 134, 136, 210, 211, 213, 215, 273, 275, 277, 282], "highest_longitudinal_frequency_at_gamma_cm-1": 290, "frequencies_at_zone_boundary_cm-1": {"q = (0, 0, 1/2)": [20, 20, 23, 23, 34, 34, 48, 48, 54, 54, 56, 56, 62, 62, 70, 70, 71, 71, 76, 76, 79, 79, 82, 82, 84, 84, 98, 98, 102, 102, 107, 107, 108, 108, 124, 124, 129, 129, 150, 150, 211, 211, 215, 215, 274, 274, 286, 286], "q = (1/2, 0, 0)": [34, 34, 39, 39, 42, 42, 50, 50, 53, 53, 56, 56, 59, 59, 65, 65, 74, 74, 80, 80, 86, 86, 87, 87, 92, 92, 98, 98, 100, 100, 104, 104, 112, 112, 115, 115, 123, 123, 141, 141, 211, 211, 214, 214, 271, 271, 279, 279], "q = (1/2, 0, 1/2)": [35, 35, 37, 37, 44, 44, 46, 46, 53, 53, 58, 58, 61, 61, 67, 67, 74, 74, 75, 75, 80, 80, 94, 94, 99, 99, 99, 99, 99, 99, 102, 102, 108, 108, 114, 114, 128, 128, 136, 136, 211, 211, 214, 214, 271, 271, 278, 278], "q = (1/2, 1/2, 1/2)": [43, 43, 43, 43, 62, 62, 62, 62, 65, 65, 65, 65, 69, 69, 69, 69, 77, 77, 77, 77, 83, 83, 83, 83, 102, 102, 102, 102, 106, 106, 106, 106, 118, 118, 118, 118, 123, 123, 123, 123, 236, 236, 236, 236, 252, 252, 252, 252], "q = (1/2, 1/2, 0)": [44, 44, 44, 44, 59, 59, 59, 59, 65, 65, 65, 65, 71, 71, 71, 71, 76, 76, 76, 76, 83, 83, 83, 83, 103, 103, 103, 103, 106, 106, 106, 106, 118, 118, 118, 118, 123, 123, 123, 123, 236, 236, 236, 236, 252, 252, 252, 252], "q = (0, 1/2, 0)": [47, 47, 47, 47, 56, 56, 59, 59, 64, 64, 65, 65, 67, 67, 70, 70, 74, 74, 75, 75, 92, 92, 93, 93, 94, 94, 94, 94, 104, 104, 109, 109, 112, 112, 114, 114, 121, 121, 134, 134, 230, 230, 239, 239, 251, 251, 257, 257], "q = (0, 1/2, 1/2)": [47, 47, 50, 50, 56, 56, 58, 58, 62, 62, 64, 64, 68, 68, 68, 68, 75, 75, 77, 77, 87, 87, 92, 92, 94, 94, 99, 99, 105, 105, 108, 108, 112, 112, 114, 114, 120, 120, 134, 134, 230, 230, 240, 240, 250, 250, 257, 257]}, "dispersion_cm-1": {"(ζ, 0, 0)": {"ζ = 0": [0, 0, 0, 33, 36, 44, 47, 49, 52, 53, 57, 60, 62, 65, 68, 69, 73, 75, 75, 76, 77, 77, 79, 82, 84, 87, 95, 97, 98, 106, 106, 108, 109, 118, 118, 123, 128, 129, 134, 170, 210, 211, 213, 215, 273, 277, 282, 284], "ζ = 1/4*": [18, 22, 33, 36, 40, 42, 47, 51, 51, 55, 58, 59, 62, 63, 65, 70, 71, 73, 74, 74, 77, 81, 86, 87, 90, 91, 96, 97, 100, 103, 104, 106, 112, 114, 118, 121, 122, 130, 134, 159, 210, 212, 213, 215, 272, 274, 280, 281], "ζ = 1/2": [34, 34, 39, 39, 42, 42, 50, 50, 53, 53, 56, 56, 59, 59, 65, 65, 74, 74, 80, 80, 86, 86, 87, 87, 92, 92, 98, 98, 100, 100, 104, 104, 112, 112, 115, 115, 123, 123, 141, 141, 211, 211, 214, 214, 271, 271, 279, 279]}, "(0, ζ, 0)": {"ζ = 0": [0, 0, 0, 33, 36, 44, 47, 49, 49, 53, 57, 58, 61, 62, 68, 69, 73, 73, 75, 75, 76, 77, 77, 82, 84, 87, 95, 97, 98, 106, 107, 108, 109, 118, 118, 123, 128, 129, 134, 136, 210, 213, 215, 242, 273, 275, 277, 282], "ζ = 1/4*": [37, 38, 38, 46, 47, 50, 51, 51, 55, 56, 56, 63, 67, 68, 69, 69, 75, 78, 78, 81, 83, 83, 87, 88, 92, 93, 97, 97, 101, 103, 104, 104, 108, 112, 116, 119, 125, 125, 130, 131, 219, 226, 235, 238, 264, 264, 264, 266], "ζ = 1/2": [47, 47, 47, 47, 56, 56, 59, 59, 64, 64, 65, 65, 67, 67, 70, 70, 74, 74, 75, 75, 92, 92, 93, 93, 94, 94, 94, 94, 104, 104, 109, 109, 112, 112, 114, 114, 121, 121, 134, 134, 230, 230, 239, 239, 251, 251, 257, 257]}, "(0, 0, ζ)": {"ζ = 0": [0, 0, 0, 33, 36, 45, 47, 49, 49, 53, 58, 60, 62, 65, 68, 69, 73, 75, 75, 76, 77, 77, 82, 83, 84, 87, 95, 97, 98, 106, 107, 108, 109, 113, 118, 128, 129, 134, 136, 158, 210, 211, 213, 215, 273, 275, 282, 290], "ζ = 1/4*": [10, 12, 17, 29, 32, 45, 45, 49, 51, 55, 57, 58, 60, 65, 66, 69, 70, 76, 76, 76, 77, 80, 81, 83, 83, 86, 96, 98, 98, 106, 107, 107, 108, 110, 120, 128, 129, 129, 143, 156, 210, 211, 214, 215, 273, 274, 283, 289], "ζ = 1/2": [20, 20, 23, 23, 34, 34, 48, 48, 54, 54, 56, 56, 62, 62, 70, 70, 71, 71, 76, 76, 79, 79, 82, 82, 84, 84, 98, 98, 102, 102, 107, 107, 108, 108, 124, 124, 129, 129, 150, 150, 211, 211, 215, 215, 274, 274, 286, 286]}}, "density_of_states": {"bin_width_cm-1": 20, "percent_of_modes": [0, 4, 17, 21, 16, 18, 7, 0, 0, 0, 2, 6, 3, 5, 0]}, "mean_frequency_cm-1": 109, "mean_frequency_by_element_cm-1": {"Ba": 79, "Mg": 183, "Te": 88}, "debye_temperature_of_the_mean_frequency_K": 210, "widest_gap_cm-1": 40, "branch_groups": [{"branches": 40, "range_cm-1": [0, 170], "kinetic_energy_percent": {"Te": 58, "Ba": 30, "Mg": 12}}, {"branches": 4, "range_cm-1": [210, 242], "kinetic_energy_percent": {"Mg": 90}}, {"branches": 4, "range_cm-1": [250, 290], "kinetic_energy_percent": {"Mg": 91}}], "zero_point_energy_meV_per_atom": 20.3, "vibrational_free_energy_meV_per_atom": {"50 K": 19, "100 K": 11, "200 K": -19, "298 K": -60, "600 K": -232, "1000 K": -519}, "vibrational_entropy_J_per_K_mol_atoms": {"50 K": 8.8, "100 K": 20.5, "200 K": 35.7, "298 K": 45.2, "600 K": 62.4, "1000 K": 75.1}, "isochoric_heat_capacity_J_per_K_mol_atoms": {"50 K": 13.5, "100 K": 20.0, "200 K": 23.4, "298 K": 24.2, "600 K": 24.8, "1000 K": 24.9}, "isochoric_specific_heat_at_298_K_J_per_g_K": 0.232, "mean_on_site_force_constant_N_per_m": {"Ba": 57, "Mg": 57, "Te": 69}, "rms_displacement_along_one_axis_at_298_K_Å": {"Ba": 0.12, "Mg": 0.16, "Te": 0.115}, "rms_displacement_along_one_axis_at_0_K_Å": {"Ba": 0.043, "Mg": 0.072, "Te": 0.042}, "rms_displacement_by_axis_at_298_K_Å": {"Ba": {"a": 0.125, "b": 0.107, "c": 0.126}, "Mg": {"a": 0.185, "b": 0.123, "c": 0.166}, "Te": {"a": 0.116, "b": 0.113, "c": 0.115}}}, "structure": {"cell": {"a": 8.009, "b": 4.632, "c": 14.987}, "sites": [["Ba", "4c", 0.1248, 0.25, 0.1408], ["Mg", "4c", 0.4112, 0.25, 0.8927], ["Te", "4c", 0.1259, 0.25, 0.7535], ["Te", "4c", 0.2201, 0.25, 0.4765]], "relaxed_in": "r²SCAN+rVV10", "starting_structure": "a calculated one from the Alexandria database"}, "ground_state": {"method": "r²SCAN+rVV10", "program": "dft", "energy_above_hull_meV_per_atom": 37, "magnetic_order": "none"}, "notes_on_the_results": {"notes": ["The zone's boundary is listed only where a wave doubles the cell. The softest mode there has 60% of its kinetic energy on Te and 35% on Ba, and moves the atoms mostly along a."]}, "run_times": {"this_property": ["r²SCAN+rVV10 single point, 27 runs: from 26 s (16 atoms, 48 k-points) to 4.0 min (32 atoms, 24 k-points) on 4 vCPUs, summing to 42 min.", "r²SCAN+rVV10 single point, 34 runs: from 10 s (16 atoms, 48 k-points) to 1.9 min (32 atoms, 24 k-points) on 16 vCPUs, summing to 19 min.", "r²SCAN+rVV10 single point, 4 runs (32 atoms, 24 k-points): 3 to 4 s each on one H100 GPU, summing to 14 s.", "r²SCAN DFPT permittivity and Born charges with their ground state (16 atoms, 30 k-points, further k-points of its own for the field's response): 3.6 min on 4 vCPUs (AMD EPYC 9R45).", "phonopy, phonon spectrum and thermal properties from given force constants (16 atoms): 3 s on 4 vCPUs (AMD EPYC).", "phonopy, phonon density of states from given force constants (16 atoms): 2 s on 4 vCPUs (AMD EPYC).", "phonopy, phonon dispersion from given force constants (16 atoms): 2 s on 4 vCPUs (AMD EPYC).", "Together these used 8.2 vCPU-hours and 14 s of an H100."]}}